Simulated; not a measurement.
{"formula": "Mg6ZnGa2", "space_group": "Immm", "property": "electric field gradients and quadrupole couplings", "method": {"name": "r²SCAN", "program": "dft", "known_error": "In our tests on 74 crystals, 83 quadrupole couplings of various elements lay typically 10% from the measured ones, and within 25% four times in five, though small ones can be far off."}, "caution": "Some of these results are doubtful; see the notes after them.", "values": {"sites": null}, "structure": {"cell": {"a": 4.55, "b": 6.447, "c": 13.664}, "sites": [["Mg", "4g", 0, 0.2499, 0], ["Mg", "8l", 0, 0.2498, 0.3338], ["Zn", "2b", 0, 0.5, 0.5], ["Ga", "4j", 0.5, 0, 0.3332]], "relaxed_in": "r²SCAN", "starting_structure": "a calculated one from the Alexandria database"}, "ground_state": {"method": "r²SCAN", "program": "dft", "energy_above_hull_meV_per_atom": 87, "magnetic_order": "none"}, "notes_on_the_results": {"notes": ["The gradients are for atoms at rest. Vzz is the tensor's principal value of largest size, in 10²¹ V/m², and η its asymmetry. C_Q is the size of eQVzz/h, for ⁶⁹Ga, which has spin 3/2 and Q = +171 mb (Stone, IAEA, INDC(NDS)-0833, 2021). A site's number counts its element's sites in the structure's order. None is given as a value, since a gradient at Ga didn't settle.", "The gradient at Ga didn't settle, since its Vzz of about −0.78 changes by 0.23 on a coarser mesh of k-points.", "Vzz at other sites: Mg1 −0.24, Mg2 +0.20, Zn −0.54. Vzz at Zn is unsure, since it changes much with the k-points.", "At another element's site that isn't called unsure, a coarser mesh of k-points may change the gradient by up to a quarter, or by 0.04 × 10²¹ V/m² where it is small."]}, "run_times": {"this_property": ["r²SCAN single point with electric field gradients, 2 runs (9 atoms): 18 s (960 k-points) and 22 s (1,944 k-points) on 16 vCPUs (Intel Xeon)."]}}